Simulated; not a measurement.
{"formula": "LiGaCl4", "space_group": "I-4", "property": "Bader charges", "method": {"name": "r²SCAN+rVV10, with Bader's analysis of the density", "program": "our DFT code", "known_error": "In our tests on over 100 crystals, our DFT code's and VASP's mean charges of an element differed by 0.01 e in the median, and by about 0.3 e at most, in perchlorates, where our DFT code's match a calculation with all the electrons."}, "notes": ["A Bader charge is not an oxidation state: in a salt it's usually smaller, and in an alloy it also counts how the atoms share the space.", "Our own script averages the atoms' charges, and gives any maximum of the density on a bond between two like atoms of a non-metal or metalloid to those atoms.", "The remaining notes are on the crystal's structure and ground state.", "The gap of a halide in r²SCAN+rVV10 is typically 25 to 35% too narrow, by our tests."], "caution": "The crystal's structure or ground state is in some doubt; see the notes after the results.", "structure": {"cell": {"a": 5.393, "c": 10.28}, "sites": [["Li", "2a", 0, 0, 0], ["Ga", "2c", 0, 0.5, 0.25], ["Cl", "8g", 0.2412, 0.271, 0.1281]], "relaxed_in": "r²SCAN+rVV10", "starting_structure": "a calculated one from the Open Quantum Materials Database"}, "values": {"mean_charges_e": {"Li": 0.9, "Ga": 1.65, "Cl": -0.64}, "mean_basin_volumes_Å3": {"Li": 3.6, "Ga": 11.0, "Cl": 33.7}}, "ground_state": {"method": "r²SCAN+rVV10", "program": "our DFT code", "energy_above_hull_meV_per_atom": 6, "magnetic_order": "none"}, "notes_on_the_results": {"notes": ["The remaining notes are on the crystal's structure and ground state.", "The crystal lies 6 meV per atom above another structure of this formula, one from the Materials Project in space group P2_1/c."]}, "run_times": {"this_property": ["Our DFT code, r²SCAN+rVV10 single point with Bader charges (6 atoms, 245 k-points): 16 s on 4 vCPUs (Intel Xeon)."]}}